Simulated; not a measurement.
{"property": "binding energies and charge levels of a defect pair", "host": "zinc-blende InP", "formula": "InP", "space_group": "F-43m", "defect": "Be on a site of In next to a vacancy of P", "symbol": "Be_In–v_P", "method": "The defects' values and the gaps are calculated by DFT, and not measured. The main ones are the hybrid HSE06's, with r²SCAN's beside them where those were obtained. The program is the DFT code, a plane-wave PAW code, at 420 eV, with one mean-value k-point in each supercell. In every functional the cell is held at r²SCAN's lattice, and the host's sites and the distances between them are r²SCAN's. At each charge r²SCAN relaxed many starts in the small cell (sites, bonds made or broken, spins and random moves), and the best of those in the main cell. HSE06 then relaxed the best few at the charges that might be stable, with further starts where a carrier might settle on one atom. In the main cell the lowest states' energies add r²SCAN's change from that k-point to a 2×2×2 mesh. Charged cells have Kumagai and Oba's correction (Phys. Rev. B 89, 195205), by our own code, with the static permittivity. Band edges are the perfect crystal's in the same functional, a hybrid's from a coarse mesh plus r²SCAN's change to a fine one, and they aren't shifted to the measured gap. As a check of the size, r²SCAN's lowest structures were relaxed again in the large cell. There is no spin–orbit coupling, dispersion term or vibrational energy. Each run's spin is collinear and fixed. Open shells with no net spin were tried only on dangling bonds in a covalent crystal, or where some moments had turned over by themselves. Holes on separate anions were mostly tried only with parallel spins, so their net spin is undecided.", "known_error": "Against 60 measured levels of pairs, most of them in Si and none a deep one in an oxide, this method's HSE06 missed by 0.09 eV on average and by at most 0.42, so close levels or spins may be in the wrong order, and 14 of the 60 came out metastable or at or beyond a band's edge. Against 18 measured binding energies HSE06 missed by 0.21 eV on average and by at most 0.74, nearly always binding too strongly. Other functionals' values weren't checked against measurements. Levels in wide-gap oxides and nitrides are probably less sure, since they move with the share of exact exchange. The large cell moved about 95% of r²SCAN's levels and bindings by 0.09 eV or less, though it tends to move a layered host's further. Searching 61 defects again, with three times the random moves, found a lower state in HSE06 for 5 of them, by 0.2 to 0.5 eV, and at 7 of 183 stable charges.", "definitions": "The two parts are nearest neighbours of their kinds of site, and an interstitial lies beside its partner or on an atom beside it. A binding energy is the separate parts' energy less the pair's, so it's positive where they attract. At a fixed charge the parts share it in the cheapest way that their counted states allow, which may leave a hole (h⁺) or an electron (e⁻) to the crystal. At a given Fermi level each has its own stable charge, and electrons come and go at that level. A neutral defect is the lowest of its neutral state and its charged ones with their carriers given to the crystal, at the band's edge or self-trapped. Each charge has the lowest sites, shape and spin that were found for it, so a level may join states on unlike sites. Levels are thermodynamic. Stable charges, structures and unlabelled values are HSE06's. A level at or just beyond an edge is of a localised state, and may lie inside the real gap, above all where HSE06's is too narrow. Another functional's values are for the same charges, from its own valence band, and may lie outside its own gap. They're left out where no such state was obtained in it, or its lowest isn't counted. A state isn't counted if a carrier has over 30% of its weight spread on the far half of the atoms, so shallow, hydrogen-like levels are missing, and such a donor or acceptor shows as charged across the gap. Nor is one in which the host breaks down at an extreme charge, by joining its anions with more holes than the parts bring or by further atoms leaving their sites, though most that have a milder charge's shape do count, as do most pairs with v_O at +2. Such states weren't searched in full. A state's energy is its cell's less the perfect cell's, with its electrons exchanged at the valence band's top and no reservoir for its atoms. Its nearest atoms are in Å from its middle. An atom's moment is the spin in its share of the cell, which can be a neighbour's dangling bond's. A small v is a vacancy.", "notes_with_values_in_HSE06_unless_they_name_another_method": [], "band_gap_eV": {"HSE06": 1.35, "r2SCAN": 1.03}, "binding_energies": {"at_fixed_charge": [{"reaction": "Be_In(-1) + v_P(+3) → Be_In–v_P(+2)", "binding_eV": {"HSE06": 1.25, "r2SCAN": 1.23, "r2SCAN_in_the_large_cell": 1.2}}, {"reaction": "Be_In(-1) + v_P(+1) → Be_In–v_P(0)", "binding_eV": {"HSE06": 0.72, "r2SCAN": 0.71, "r2SCAN_in_the_large_cell": 0.72}}], "by_fermi_level_in_HSE06": [{"fermi_level": "the valence band's top", "reaction": "Be_In(-1) + v_P(+3) → Be_In–v_P(+2)", "binding_eV": {"HSE06": 1.25}}, {"fermi_level": "mid-gap", "reaction": "Be_In(-1) + v_P(+1) → Be_In–v_P(0)", "binding_eV": {"HSE06": 0.72}}, {"fermi_level": "the conduction band's bottom", "reaction": "Be_In(-1) + v_P(-1) → Be_In–v_P(0) + 2 e⁻", "binding_eV": {"HSE06": 0.18}}], "between_neutral_defects_in_HSE06": {"binding_eV": {"HSE06": 1.94}, "with_their_carriers_in_the_crystal": ["Be_In(-1)"]}}, "stable_charges_in_HSE06": [2, 0], "charge_transition_levels": [{"transition": "(+2/0)", "above_valence_band_eV": {"HSE06": 0.55, "r2SCAN": 0.21, "r2SCAN_in_the_large_cell": 0.2}, "below_conduction_band_in_HSE06_eV": 0.8}], "levels_of_metastable_charges_between": [{"transition": "(+2/+1)", "above_valence_band_eV": {"HSE06": 0.79, "r2SCAN": 0.43}, "below_conduction_band_in_HSE06_eV": 0.56}, {"transition": "(+1/0)", "above_valence_band_eV": {"HSE06": 0.31, "r2SCAN": 0.0}, "below_conduction_band_in_HSE06_eV": 1.04}], "parts_alone": {"Be_In": {"stable_charges_in_HSE06": [-1], "charge_transition_levels": []}, "v_P": {"stable_charges_in_HSE06": [3, 1, -1], "charge_transition_levels": [{"transition": "(+3/+1)", "above_valence_band_eV": {"HSE06": 0.29, "r2SCAN": -0.04, "r2SCAN_in_the_large_cell": -0.04}, "below_conduction_band_in_HSE06_eV": 1.06}, {"transition": "(+1/-1)", "above_valence_band_eV": {"HSE06": 1.08, "r2SCAN": 0.77, "r2SCAN_in_the_large_cell": 0.77}, "below_conduction_band_in_HSE06_eV": 0.27}], "levels_of_metastable_charges_between": [{"transition": "(+3/+2)", "above_valence_band_eV": {"HSE06": 0.46, "r2SCAN": 0.11, "r2SCAN_in_the_large_cell": 0.12}, "below_conduction_band_in_HSE06_eV": 0.89}, {"transition": "(+2/+1)", "above_valence_band_eV": {"HSE06": 0.11, "r2SCAN": -0.2, "r2SCAN_in_the_large_cell": -0.2}, "below_conduction_band_in_HSE06_eV": 1.24}, {"transition": "(+1/0)", "above_valence_band_eV": {"HSE06": 1.22, "r2SCAN": 0.86, "r2SCAN_in_the_large_cell": 0.85}, "below_conduction_band_in_HSE06_eV": 0.13}, {"transition": "(0/-1)", "above_valence_band_eV": {"HSE06": 0.95, "r2SCAN": 0.69, "r2SCAN_in_the_large_cell": 0.68}, "below_conduction_band_in_HSE06_eV": 0.4}]}}, "states": [{"method": "HSE06, with r²SCAN's change to the finer mesh in its energy", "charge": 2, "stable_for_fermi_levels_eV": [0.0, 0.55], "net_spin_μB": 0, "structure": "One Be lies 0.65 Å from a 4-fold site of In, with 3 P at 2.16 Å. A 4-fold site of P is empty, 3.21 Å from the Be.", "energy_eV": {"HSE06": 6266.509}, "of_which_Kumagai_Oba_correction_eV": 0.167, "nearest_atoms": ["Be 0.93 -0.93 0.93", "P 1.90 -1.90 -0.74", "P 1.90 0.74 1.90", "P -0.74 -1.90 1.90", "In -2.74 2.74 0.88", "In -2.74 -0.88 -2.74", "In 0.88 2.74 -2.74"]}, {"method": "HSE06, with r²SCAN's change to the finer mesh in its energy", "charge": 1, "stable_for_fermi_levels_eV": null, "net_spin_μB": 1, "structure": "One Be lies 0.63 Å from a 4-fold site of In, with 3 P at 2.16 Å. A 4-fold site of P is empty, 3.19 Å from the Be. Its largest moments, in μB, are 0.32 on In, 0.15 on In and 0.14 on In.", "energy_eV": {"HSE06": 6267.298}, "of_which_Kumagai_Oba_correction_eV": -0.004}, {"method": "HSE06, with r²SCAN's change to the finer mesh in its energy", "charge": 0, "stable_for_fermi_levels_eV": [0.55, 1.35], "net_spin_μB": 0, "structure": "One Be lies 0.63 Å from a 4-fold site of In, with 3 P at 2.16 Å. A 4-fold site of P is empty, 3.19 Å from the Be. Of the host's other atoms, these have drawn together: In–In from 4.18 to 3.25 Å.", "energy_eV": {"HSE06": 6267.608}, "of_which_Kumagai_Oba_correction_eV": 0, "nearest_atoms": ["Be 0.92 -0.92 0.92", "In -2.10 -0.20 -2.33", "In 0.20 2.10 -2.33", "P 1.91 0.72 1.92", "P -0.72 -1.91 1.92", "P 1.91 -1.91 -0.73", "In -2.60 2.60 0.70"], "next_state_found": {"method": "HSE06, with r²SCAN's change to the finer mesh in its energy", "higher_by_eV": {"HSE06": 0.04}, "net_spin_μB": 0, "structure": "One Be lies 0.64 Å from a 4-fold site of In, with 3 P at 2.16 Å. A 4-fold site of P is empty, 3.20 Å from the Be."}}, {"method": "HSE06, with r²SCAN's change to the finer mesh in its energy", "charge": -1, "stable_for_fermi_levels_eV": null, "net_spin_μB": 1, "structure": "One Be lies 0.62 Å from a 4-fold site of In, with 3 P at 2.16 to 2.17 Å. A 4-fold site of P is empty, 3.18 Å from the Be. Of the host's other atoms, these have drawn together: In–In from 4.18 to 3.14 Å. Its largest moments, in μB, are 0.37 on In.", "energy_eV": {"HSE06": 6269.081}, "of_which_Kumagai_Oba_correction_eV": 0.171}, {"method": "HSE06, with r²SCAN's change to the finer mesh in its energy", "charge": -2, "stable_for_fermi_levels_eV": null, "net_spin_μB": 0, "structure": "One Be lies 0.62 Å from a 4-fold site of In, with 3 P at 2.16 to 2.17 Å. A 4-fold site of P is empty, 3.18 Å from the Be. Of the host's other atoms, these have drawn together: In–In from 4.18 to 3.01 Å and In–In from 4.18 to 3.02 Å.", "energy_eV": {"HSE06": 6270.696}, "of_which_Kumagai_Oba_correction_eV": 0.506}], "search": {"charges_tried": [-4, -3, -2, -1, 0, 1, 2, 3, 4], "r2SCAN_relaxations_in_the_small_cell": 389, "r2SCAN_relaxations_in_the_main_cell": 78, "HSE06_relaxations": 14}, "host_crystal": {"lattice": "relaxed in r²SCAN", "primitive_cell_Å": ["2.9536 -2.9536 0.0000", "-2.9536 0.0000 -2.9536", "2.9536 2.9536 0.0000"], "atoms_Å": ["In 0.0000 0.0000 0.0000", "P 1.4768 -1.4768 -1.4768"], "static_permittivity_in_r2SCAN_xx_yy_zz": [12.7, 12.7, 12.7], "supercells": {"small": {"atoms": 64, "nearest_image_Å": 11.8}, "main": {"atoms": 216, "nearest_image_Å": 17.7, "matrix": [[-3, -6, -3], [-3, 0, 3], [-3, 0, -3]], "k_point": [0.23, -0.23, -0.25]}, "large": {"atoms": 512, "nearest_image_Å": 23.6}}}, "run_times": ["search of many r²SCAN relaxations, four at a time, in the small cell, 14 runs (63 to 64 atoms): 747 to 2,061 s each on 16 vCPUs (AMD EPYC).", "r²SCAN relaxation, in the main cell, 80 runs: 4 to 17 s each on one H100.", "HSE06 band edges, in the primitive cell (2 atoms): 10 s on 32 vCPUs (AMD EPYC).", "r²SCAN band edges, in the primitive cell, 2 runs (2 atoms): 5 to 24 s each on 32 vCPUs (AMD EPYC).", "HSE06 relaxation, in the main cell, 15 runs: 12 to 42 s each on one H100.", "r²SCAN single point, in the main cell on 2×2×2 k-points, 22 runs: 8 to 16 s each on one H100.", "r²SCAN single point, in the main cell, 8 runs: 4 to 7 s each on one H100.", "r²SCAN relaxation, in the large cell, 4 runs: 12 to 39 s each on one H100."]}